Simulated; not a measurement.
{"formula": "KNa2CuF6", "space_group": "P2_1/c", "property": "relaxed structure and formation energy", "method": {"name": "r²SCAN", "program": "dft", "known_error": "On oxides and halides in our tests, it missed measured formation enthalpies by 0.07 eV per atom and volumes by 1% on average. Its competing phases and elements may have used any of our builds. Put on one zero, their energies agreed within 0.13 meV per atom in nine of ten, but about one magnetic run in fifty ended in another state."}, "notes": ["The hull is built from a list of measured and predicted phases of these elements, in the same method. Most of those were relaxed by a learned potential and then loosely by DFT, which in a few left the potential's cell as it was.", "In our tests the cohesive energies of 22 transition metals missed by 0.4 eV per atom on average, and a compound carries its elements' errors in proportion.", "A label such as F1 counts that element's sites, in the structure's order.", "The formation energy is relative to bcc K, bcc Na, fcc Cu and F₂ molecules.", "Our list of phases has no other structure of this formula, so none was compared.", "r²SCAN can choose the wrong magnetic order, or give one to a crystal that really has none."], "caution": "Some of these results are doubtful; see the notes after them.", "values": {"formation_energy_eV_per_atom": -2.521, "energy_above_hull_meV_per_atom": 46, "cohesive_energy_eV_per_atom": 3.74, "band_gap_eV": 2.15, "gap_is_direct": false, "least_direct_gap_eV": 2.78, "density_g_per_cm3": 3.18, "volume_Å3_per_atom": 13.71, "magnetic_order": "ferromagnetic", "kind_of_order_is_decided_in_this_method": false, "net_moment_μB_per_formula_unit": 2.0, "dimensions_of_bonding": 3, "is_polar": false, "nearest_neighbours_Å": {"Cu–F": 1.87, "Na–F": 2.25, "K–F": 2.43}, "neighbours": {"K": "6 F (2 at 2.43, 2 at 2.75 and 2 at 2.81 Å, the nearest two 180° apart) [4 more F at 3.36 to 3.39 Å]", "Na": "6 F at 2.25 to 2.45 Å", "Cu": "6 F (2 at 1.87, 2 at 1.91 and 2 at 1.92 Å) [CuF₆ octahedron]", "F1": "1 Cu at 1.87 Å, 2 Na at 2.25 and 2.33 Å and 1 K at 2.43 Å", "F2": "1 Cu at 1.92 Å, 2 Na at 2.31 and 2.45 Å and 1 K at 2.81 Å", "F3": "1 Cu at 1.91 Å, 2 Na at 2.28 and 2.33 Å and 1 K at 2.75 Å"}, "shortest_distances_of_other_pairs_Å": {"Na–Cu": 3.28, "K–Na": 3.38, "Na–Na": 3.52}, "lowest_mixture_of_other_formulas": [{"formula": "Na3CuF6", "space_group": "P2_1/c", "share_of_atoms": 0.5, "formation_energy_eV_per_atom": -2.532, "structure_is_from": "the Materials Project"}, {"formula": "K2NaCuF6", "space_group": "Fm-3m", "share_of_atoms": 0.5, "formation_energy_eV_per_atom": -2.602, "structure_is_from": "the Materials Project"}], "energy_above_that_mixture_meV_per_atom": 46}, "structure": {"cell": {"a": 5.563, "b": 6.081, "c": 9.76, "beta": 123.83}, "sites": [["K", "2a", 0, 0, 0], ["Na", "4e", 0.2126, 0.0253, 0.7161], ["Cu", "2d", 0.5, 0, 0.5], ["F", "4e", 0.1911, 0.1486, 0.483], ["F", "4e", 0.2297, 0.7272, 0.8677], ["F", "4e", 0.4366, 0.1428, 0.3088]], "relaxed_in": "r²SCAN", "before_relaxation": {"source": "a calculated one from the Alexandria database", "space_group": "P2_1/c", "cell": {"a": 5.677, "b": 6.146, "c": 9.99, "beta": 123.75}, "sites": [["K", "2a", 0, 0, 0], ["Na", "4e", 0.2147, 0.029, 0.7172], ["Cu", "2d", 0.5, 0, 0.5], ["F", "4e", 0.1874, 0.1478, 0.479], ["F", "4e", 0.2362, 0.738, 0.8754], ["F", "4e", 0.4308, 0.1342, 0.3045]]}}, "notes_on_the_results": {"notes": ["DFT reaches this structure both by itself and after a learned potential has taken the relaxation's first steps. No distortion of lower symmetry was looked for, except any that an order of spins or orbitals brings, so the crystal may be unstable against one.", "The lowest orders that were compared lie within 1 meV per magnetic atom of each other, so in this method the crystal would order only below about 10 K, if at all, unless other pairs of spins couple more strongly.", "Through its 6 F, Na shares edges with 1 Na and 2 Cu, and corners with 4 Na (Na–F–Na 120 to 131°) and 2 Cu. Through its 6 F, Cu shares edges with 4 Na, and corners with 4 Na. That count leaves out K.", "The magnetic order is undecided, since the lowest states are too close to rank with confidence.", "The gap depends on the order: in r²SCAN and on the same k-points, another state, with opposed spins and no net moment, has a gap that is 0.05 eV wider.", "The band gap runs from the top of the valence bands at the zone-boundary point k = (0, 0.5, 0.5) in the majority spin to the bottom of the conduction bands at the zone-boundary point k = (0, 0.5, 0.5) in the other. The least direct gap within one spin lies at the zone-boundary point k = (0, 0.5, 0.5). Here k is in the reciprocal axes of the conventional cell.", "Without a U, the gap in r²SCAN of a compound with moments on an open d shell can be several times too narrow."]}, "run_times": {"relaxation_and_ground_state": ["The learned potential PET-MAD, first guess at the structure, which DFT may not use (20 atoms): 17 s on 4 vCPUs (AMD EPYC).", "r²SCAN single point, 7 runs (20 atoms): from 12 s (24 k-points, light settings) to 58 s (36 k-points, spin-polarised) on 4 vCPUs (Intel Xeon), summing to 3.3 min.", "r²SCAN single point, 10 runs (spin-polarised): from 7 s (40 atoms, 12 k-points, light settings) to 89 s (40 atoms, 80 k-points) on 16 vCPUs (Intel Xeon), summing to 4.5 min.", "r²SCAN relaxation, 2 runs (20 atoms, spin-polarised): 15 s (24 k-points, 5 steps) and 31 s (72 k-points, 6 steps) on 16 vCPUs (Intel Xeon).", "r²SCAN single point with band energies, 2 runs (20 atoms, 160 k-points, spin-polarised): 36 s (bands at 98 k-points) and 40 s (bands at 57 k-points) on 16 vCPUs (Intel Xeon).", "Together these used 2.0 vCPU-hours."]}}